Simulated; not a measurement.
{"formula": "SmCuPb", "space_group": "P6_3/mmc", "property": "Bader charges", "method": {"name": "r²SCAN, with Bader's analysis of the density", "program": "our DFT code", "known_error": "In our tests on ten compounds of lanthanides with 4f in the core, our DFT code's charge on the lanthanide was 0.03 to 0.08 e higher than VASP's, and no other element's differed by more."}, "notes": ["A Bader charge is not an oxidation state: in a salt it's usually smaller, and in an alloy it also counts how the atoms share the space.", "Our own script averages the atoms' charges, and gives any maximum of the density on a bond between two like atoms of a non-metal or metalloid to those atoms.", "Electrons between the atoms, as in an electride, count as an atom's unless the density has a maximum there.", "The values leave out spin–orbit coupling.", "The remaining notes are on the crystal's structure and ground state.", "A real form can lie above another if it is made at high pressure or temperature. DFT can also misrank two forms, as r²SCAN puts rutile above anatase, and hcp Co above bcc.", "Sm is calculated as trivalent, with its 4f electrons held in the core, so their moment and levels are left out. Its PAW file is pslibrary's, regenerated with an added f projector that was set by agreement with VASP.", "The ground state's values with spin–orbit coupling are our DFT code's without it, plus the changes that VASP finds in r²SCAN, since our DFT code can't add it with our PAW files that hold 4f electrons in the core."], "values": {"mean_charges_e": {"Sm": 1.52, "Cu": -0.41, "Pb": -1.11}, "mean_basin_volumes_Å3": {"Sm": 20.3, "Cu": 18.6, "Pb": 31.8}}, "structure": {"cell": {"a": 4.581, "c": 7.78}, "sites": [["Sm", "2a", 0, 0, 0], ["Cu", "2c", "1/3", "2/3", 0.25], ["Pb", "2d", "1/3", "2/3", 0.75]], "relaxed_in": "r²SCAN", "starting_structure": "a calculated one from the Materials Project"}, "ground_state": {"method": "r²SCAN", "program": "our DFT code", "energy_above_hull_meV_per_atom": 70, "magnetic_order_without_4f_moments": "none"}, "notes_on_the_results": {"notes": ["The remaining notes are on the crystal's structure and ground state.", "The crystal lies 70 meV per atom above another structure of this formula, one from OQMD in space group F-43m."]}, "run_times": {"this_property": ["Our DFT code, r²SCAN single point with Bader charges (6 atoms, 847 k-points): 17 s on 4 vCPUs (AMD EPYC)."]}}